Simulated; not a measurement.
{"formula": "Ca5Zn2", "space_group": "C2/c", "property": "magnetic ground state among collinear orders", "method": {"name": "r²SCAN", "program": "dft", "known_error": "On metals with no moment on V to Ni or in an f shell in our tests, it told rightly whether a magnet has a net moment or is an antiferromagnet in 4 of 7, gave moments to 7 of 18 that have no magnetic order, and made weak magnets' moments several times too large. Its competing phases and elements may have used any of our builds. Put on one zero, their energies agreed within 0.13 meV per atom in nine of ten, but about one magnetic run in fifty ended in another state."}, "notes": ["The moments are spins alone, and a site's is that within a sphere whose radius is about 0.4 of its atom's shortest bond."], "caution": "Some of these results are doubtful; see the notes after them.", "structure": {"cell": {"a": 17.317, "b": 6.936, "c": 7.834, "beta": 97.58}, "sites": [["Ca", "4e", 0, 0.0803, 0.25], ["Ca", "8f", 0.0908, 0.3894, 0.9232], ["Ca", "8f", 0.2188, 0.0845, 0.3115], ["Zn", "8f", 0.1103, 0.2037, 0.5786]], "relaxed_in": "r²SCAN", "starting_structure": "a calculated one from the Alexandria database"}, "values": {"magnetic_order": "ferromagnetic", "kind_of_order_is_decided_in_this_method": false, "net_moment_μB_per_formula_unit": 0.11, "magnetisation_T": 0.005, "site_moments_μB": {"Zn": 0.06}, "spin_polarisation_at_fermi_level_percent": -5}, "ground_state": {"method": "r²SCAN", "program": "dft", "energy_above_hull_meV_per_atom": 10}, "notes_on_the_results": {"notes": ["The polarisation is averaged over about 0.1 eV, and is negative since it favours the minority spin.", "The magnetic order is undecided, since a rougher run with opposed spins, which are slight within the atomic spheres, ended near or below parallel spins and wasn't followed up. The values are for the lowest of the other states. DFT often gives a metal weak moments that the real one lacks, so this one's may not be real.", "No state is clearly lower than this one, of those found from nine collinear starts. One rougher run, whose opposed spins are slight within the atomic spheres, ended level with parallel spins, and isn't counted among the other states."]}}